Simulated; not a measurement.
{"series": "Substitutional Y at the prismatic ⟨a⟩ edge dislocation in hcp elements", "what_changes": "the host", "about": "These values are gathered from the members' own records, and the series may have further members that aren't given here. A pair of members is compared in the methods that have both. The methods disagree on it if two put it in opposite orders, each by more than any stated margin, and it's otherwise too close to tell if one is within that margin. Signs are counted likewise. A percentage is null where the mean size is within the margin. Agreement between methods doesn't show that they're right.", "quantities": [{"quantity": "the binding energy at the best place found, in eV (positive for attraction)", "methods_and_checks": ["Plane-wave PAW DFT, on periodic arrays of dislocations 1 to 4 nm apart. PBEsol relaxed the structures, or RPBE those of Fe, Co and Ni, and the other methods are single points. This kind of calculation narrowly missed its check against measurements. r²SCAN gave 9 of 13 bindings within a factor of 1.5 (median error 18%), while H in Al, N in Fe, O in Ta and Ag in Al were 36 to 70% too weak. Differences between like cases had 13 of 16 signs right, but a median error of 53%, where 50% was allowed. That covers only the hosts Al, Fe, Ni, Cu, Ag, Ta and W."], "members": [{"member": "Co", "note": "Its record lists doubts."}, {"member": "Zr", "PBEsol": 0.3}, {"member": "Ru"}]}]}